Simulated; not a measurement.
{"formula": "MgBrCl", "space_group": "C2/m", "property": "spin–orbit splittings at the band edges", "method": {"name": "r²SCAN with spin–orbit coupling", "program": "dft", "known_error": "In our tests on 11 semiconductors with no atom heavier than tellurium, r²SCAN's split-off energies were typically 5% under the measured ones (in Carrier and Wei, arXiv:cond-mat/0403409), while its gaps are usually too narrow, and its spin splittings have had only one test against measurement (Sakano et al., arXiv:1205.3005)."}, "notes": ["The bands, and so the gap, were made self-consistent with spin–orbit coupling, with no atom moved.", "The crystal has an inversion, which with time reversal keeps every level twofold, so no band's spins are split.", "The remaining notes are on the crystal's structure and ground state.", "The gap of a halide in r²SCAN+rVV10 is typically 25 to 35% too narrow, by our tests."], "structure": {"cell": {"a": 13.596, "b": 3.734, "c": 6.438, "beta": 116.37}, "sites": [["Mg", "4i", 0.2502, 0, 0.2443], ["Br", "4i", 0.3756, 0, 0.6997], ["Cl", "4i", 0.1403, 0, 0.8123]], "relaxed_in": "r²SCAN+rVV10", "starting_structure": "a calculated one from the Alexandria database"}, "values": {"r²SCAN_gap_without_the_coupling_eV": 5.62, "r²SCAN_gap_with_the_coupling_eV": 5.48, "valence_top_at": "Γ", "conduction_bottom_at": "Γ", "valence_spin_splitting_meV": 0, "valence_spin_splitting_coefficient_α_eV_Å": 0, "conduction_spin_splitting_meV": 0, "conduction_spin_splitting_coefficient_α_eV_Å": 0}, "ground_state": {"method": "r²SCAN+rVV10", "program": "dft", "energy_above_hull_meV_per_atom": 4, "magnetic_order": "none"}, "notes_on_the_results": {"notes": ["Without the coupling, neither edge is a threefold level that lies clear of the other bands, so no split-off energy is given."]}, "run_times": {"this_property": ["r²SCAN single point, 2 runs (6 atoms): 6 s (60 k-points) and 11 s (288 k-points) on 4 vCPUs (Intel Xeon).", "r²SCAN single point with band energies, 4 runs (6 atoms, 60 k-points): from 7 s (bands at 10 k-points) to 14 s (bands at 112 k-points) on 4 vCPUs (Intel Xeon), summing to 36 s.", "r²SCAN+SOC single point with band energies (6 atoms, 60 k-points, with a search for the band edges over many further k-points): 24 s on 16 vCPUs (Intel Xeon).", "Together these used 9.9 vCPU-minutes."]}}